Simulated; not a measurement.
{"formula": "C11H12Cl2", "space_group": "P-1", "property": "band gap", "method": {"name": "HSE06, without phonons or spin–orbit coupling, but for the values that name the coupling", "program": "dft", "known_error": "In our tests on crystals of molecules or rare-gas atoms, HSE06's gap was 2 to 4.6 eV narrower than our G₀W₀'s and 3.8 narrower than one measured band gap, though 0.3 above one edge of absorption."}, "notes": ["HSE06's band edges were sought on its k-mesh, at points where the ground state's bands lie at or near their edges, and where its own levels pointed to a narrower gap. So a place that symmetry doesn't fix is usually taken from those bands, and is only rough.", "Coordinates of k are in the reciprocal axes of the conventional cell."], "values": {"band_gap_eV": 6.01, "gap_type": "indirect, but nearly direct", "valence_top_at": "zone-boundary point k = (0.5, 0, −0.5)", "conduction_bottom_at": "near k = (0.21, 0.33, −0.4)", "least_direct_gap_eV": 6.04, "least_direct_gap_at": "near k = (0.31, 0.35, −0.23)", "band_gap_with_spin_orbit_eV": 6.01}, "structure": {"cell": {"a": 6.572, "b": 8.931, "c": 9.368, "alpha": 94.99, "beta": 106.88, "gamma": 102.8}, "sites": [["C", "2i", 0.0012, 0.224, -0.004], ["C", "2i", 0.2051, 0.3097, 0.1215], ["C", "2i", 0.2158, 0.2879, 0.9678], ["C", "2i", 0.2138, 0.023, 0.3816], ["C", "2i", 0.2301, 0.6597, 0.5673], ["C", "2i", 0.2683, 0.4405, 0.2502], ["C", "2i", 0.2721, 0.1567, 0.5117], ["C", "2i", 0.2732, 0.7921, 0.6953], ["C", "2i", 0.3371, 0.2936, 0.2715], ["C", "2i", 0.3409, 0.1803, 0.3769], ["C", "2i", 0.4568, 0.7484, 0.6558], ["H", "2i", 0.0579, 0.9011, 0.0154], ["H", "2i", 0.0433, -0.0175, 0.3106], ["H", "2i", 0.1254, 0.7152, 0.0425], ["H", "2i", 0.1375, 0.459, 0.2925], ["H", "2i", 0.1399, 0.2048, 0.5252], ["H", "2i", 0.1627, 0.6801, 0.4526], ["H", "2i", 0.1758, 0.5413, 0.5854], ["H", "2i", 0.2348, 0.8988, 0.6633], ["H", "2i", 0.2451, 0.7632, 0.7991], ["H", "2i", 0.3015, 0.9331, 0.4004], ["H", "2i", 0.3926, 0.5443, 0.2521], ["H", "2i", 0.3965, 0.1547, 0.6164], ["Cl", "2i", 0.2357, 0.4457, 0.8669], ["Cl", "2i", 0.3602, 0.1548, 0.9227]], "relaxed_in": "r²SCAN+rVV10", "starting_structure": "a measured one from the Crystallography Open Database"}, "ground_state": {"method": "r²SCAN+rVV10", "program": "dft", "energy_above_hull_meV_per_atom": 349, "band_gap_eV": 4.85, "magnetic_order": "none"}, "notes_on_the_results": {"notes": ["Spin–orbit coupling doesn't change the gap in r²SCAN on this structure, and so is taken not to change HSE06's.", "The remaining notes are on the crystal's structure and ground state.", "Its volume ends 6% smaller than in the measured structure from which it began. The calculation leaves out thermal and zero-point expansion."]}, "run_times": {"this_property": ["HSE06 single point with band energies (50 atoms, 12 k-points, bands at 8 k-points): 41 s on 16 vCPUs (Intel Xeon).", "r²SCAN single point, 2 runs (50 atoms): 10 s (24 k-points) and 21 s (90 k-points) on 16 vCPUs (Intel Xeon).", "r²SCAN single point with band energies, 3 runs (50 atoms, 24 k-points): from 12 s (bands at 15 k-points) to 23 s (bands at 92 k-points) on 16 vCPUs (Intel Xeon), summing to 53 s.", "r²SCAN+SOC single point with band energies (50 atoms, 24 k-points, with a search for the band edges over many further k-points): 33 s on 16 vCPUs (Intel Xeon).", "Together these used 42 vCPU-minutes.", "Of these, the runs added for a study of the band edges with spin–orbit coupling (methods run: r²SCAN, r²SCAN+SOC) used 31 vCPU-minutes.", "A calculation may also rest on runs that weren't added for it."]}}